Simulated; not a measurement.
{"fragment": "AlH2(Me-amd)", "formula": "AlC4H11N2", "abbreviations": {"Me-amd": "N,N'-dimethylacetamidinate, C4H9N2"}, "face": "NiAl(100)", "about": "Part of a network of reactions for the thermal atomic layer deposition of NiAl on itself. The slab was cut from the crystal at rev-vdW-DF2's lattice (a = 2.881 Å), and is 8.6 Å thick, with its lowest 57% of atoms held and Al outermost. In rev-vdW-DF2 its surface energy is 26% above that of the lowest face that was tried, (110), at chemical potentials midway between those of the film's equilibria with its two neighbouring solids. In rev-vdW-DF2's tests of this slab with Cl, CO and an adatom, a finer k-mesh than the energies' moved an energy of adsorption by up to 0.02 eV (1.4%), a wider cell (where the site was the same) by 0.007 eV (0.4%), and more held layers by 0.03 eV (1.9%), where the percentages are of those energies' mean size.", "method": "Plane-wave PAW DFT. rev-vdW-DF2 made the structures and vibrations, from starts that learned potentials proposed, and r²SCAN+rVV10, optB88-vdW and RPBE are single points on those structures. optB88-vdW is close kin to rev-vdW-DF2, so their agreement shows little, and RPBE has no dispersion, so it binds large fragments too weakly. A star marks what is adsorbed. Each fragment is alone in its cell on a clean face, where a film that grows is crowded and rough. Energies are electronic, with no zero-point energy unless they say so. The slab is Al48Ni36, with its lowest 48 atoms held, in a cell of 1.00 nm² by 27.5 Å, with a dipole correction. Its k-mesh is 2×2 shifted for structures and 3×3 shifted for energies, which are extrapolated from a Gaussian smearing of 0.2 eV. Each energy had a search for lower electronic states. rev-vdW-DF2's also tested for a magnet, and the other methods have spin only where it found one. Free molecules and solids were relaxed in rev-vdW-DF2 too, in cells and meshes of their own, and each method has one cutoff for them and the slab. Atoms count as bonded within 1.22 times the sum of their covalent radii plus 0.1 Å, and hollows of different stacking aren't told apart. Wavenumbers are with the slab held still, so by the reduced mass the stretch of a bond to one of its atoms is too low, by up to about half where that atom is much the lighter.", "search": "The learned potential PET-MAD relaxed 112 starts, which were made by docking it at random sites. It then tried 96 changes to the lowest. Another learned potential relaxed 144 more starts. DFT relaxed 6 of the proposed structures. Its state came from none of those searches' starts, but from a second search or a saddle's descent.", "known_errors": ["Against 9 binding energies of H, O and small molecules on Ru, Rh and Ir, derived from measurements, the mean absolute error was 0.33 eV (29% of the mean size) in rev-vdW-DF2, 0.49 (43%) in r²SCAN+rVV10, 0.33 (29%) in optB88-vdW and 0.29 (25%) in RPBE. In rev-vdW-DF2, all of them were too strong. RPBE's error is mostly that of NH₃ and two alkanes, which it binds too weakly or not at all. In rev-vdW-DF2, 7 differences between them of over 0.2 eV (0.61 on average) were 25% off, and 100% had the right sign. So rev-vdW-DF2 missed our pass mark (0.2 eV and 25%, with differences under 50% off and 85% right in sign). Trends between faces are barely tested. No measured case had a halogen, a precursor or a large ligand, or was on Mo or a compound.", "In all 26 whole reactions that were checked against tabulated enthalpies (of metal halides, carbonyls and RuO₄), all four methods put the way from the gaseous precursor to the film too far uphill, by a mean 1.6 to 1.9 eV a molecule (47% to 57% of the mean size). Their spread doesn't show this error, and how it's shared among the steps is unknown.", "A random 75 early fragments were searched again, about three times as hard and from another seed. In rev-vdW-DF2 that found a state over 0.1 eV lower (3% of a mean formation energy) in 6 of them, by at most 0.8 eV. The larger ones among them had had about 50 to 65 starts on PET-MAD, where later ones have 112."], "first_starts_that_became_something_else_on_PET-MAD": {"AlH(Me-amd)* + H*": 13}, "adsorption_energy_eV": {"reaction": "AlH2(Me-amd)(g) → AlH2(Me-amd)*", "rev-vdW-DF2": -3.7, "r²SCAN+rVV10": -4.02, "optB88-vdW": -3.77, "RPBE": -2.0, "range": "2.02 eV, 60% of their mean size (0.32 eV without RPBE)", "signs": "agree"}, "formation_energy_eV": {"reaction": "Al(solid) + 4 CH4(g) + 2 NH3(g) → AlH2(Me-amd)* + 5.5 H2(g)", "rev-vdW-DF2": 0.41, "r²SCAN+rVV10": 0.74, "optB88-vdW": 0.06, "RPBE": 2.98, "range": "2.92 eV, 279% of their mean size (0.68 eV without RPBE)", "signs": "agree"}, "desorption": {"about": "Whole, by detailed balance with an ideal gas, assuming that every collision sticks with no barrier, on 15 sites a nm². It may react sooner. The adsorbate's atoms vibrate harmonically on a rigid slab, with imaginary modes and those under 50 cm⁻¹ raised to that, which understates the entropy of what is loosely bound.", "°C": [200, 300, 400], "rev-vdW-DF2_zero_point_change_on_adsorbing_eV": 0.04, "free_energy_of_adsorption_at_10_Pa_eV": {"rev-vdW-DF2": [-2.02, -1.67, -1.32], "r²SCAN+rVV10": [-2.34, -1.99, -1.64], "optB88-vdW": [-2.09, -1.74, -1.4], "RPBE": [-0.32, 0.03, 0.37]}, "log10_rate_constant_per_s": {"rev-vdW-DF2": [-17.6, -10.8, -6.1], "r²SCAN+rVV10": [-21.0, -13.6, -8.5], "optB88-vdW": [-18.4, -11.5, -6.7], "RPBE": [0.4, 4.1, 6.6], "range": [21.4, 17.7, 15.1], "range_without_RPBE": [3.4, 2.8, 2.4]}}, "in_rev-vdW-DF2": {"bonded": "Al to 3 Al; N to 1 Al; C to 1 Al; N to 2 Al; H to 1 Al", "bonds_to_the_slab_Å": {"Al1–Al(s)": [2.63, 2.81, 3.17], "N6–Al(s)": [1.99], "C7–Al(s)": [2.12], "N12–Al(s)": [2.0, 2.07], "H18–Al(s)": [1.71]}, "own_bonds_Å": {"Al1–N6": 2.01, "C2–N6": 1.49, "N6–C7": 1.51, "C7–C8": 1.53, "C7–N12": 1.54, "N12–C13": 1.49, "Al1–H17": 1.6, "Al1–H18": 1.76}, "bader_charge_e": "not given, as its basins were doubtful", "work_function_eV": {"clean": 4.22, "with_it": 3.85}, "largest_move_of_a_slab_atom_Å": 0.24, "wavenumbers_cm-1": "125 130 144 192 202 212 222 243 259 266 285 310 320 343 363 430 478 503 539 587 625 670 724 756 969 980 1034 1052 1056 1098 1105 1124 1147 1153 1358 1385 1394 1417 1423 1431 1441 1446 1457 1487 1809 2906 2909 2916 2961 2975 2976 2980 2994 2998", "poses_and_their_eV_above_it_on_the_structures_mesh": [["Al to 3 Al; N to 1 Al; C to 1 Al; N to 2 Al; H to 1 Al", 0.0], ["Al to 1 Al; N to 1 Al (×2); C to 1 Al; H to 1 Al", 0.34], ["Al to 4 Al; N to 1 Al; C to 1 Al; N to 2 Al; H to 1 Al", 0.37], ["Al to 3 Al; N to 1 Al; C to 1 Al; N to 2 Al; H to 1 Al", 0.51], ["Al to 4 Al and 1 Ni; N to 1 Al; C to 1 Al; N to 2 Al; H to 1 Al (×2)", 0.68], ["Al to 2 Al; N to 1 Al (×2); H to 1 Al", 0.73]], "structure_Å": "Al1 0.00 0.00 2.12; C2 2.79 0.16 2.88; H3 2.60 1.24 2.91; H4 3.86 0.01 2.66; H5 2.55 -0.26 3.87; N6 1.94 -0.45 1.82; C7 2.00 -1.96 1.70; C8 1.39 -2.65 2.92; H9 1.43 -3.75 2.78; H10 0.32 -2.40 3.01; H11 1.87 -2.41 3.87; N12 3.42 -2.47 1.45; C13 4.18 -2.89 2.66; H14 3.70 -3.74 3.18; H15 5.18 -3.22 2.35; H16 4.30 -2.07 3.38; H17 -0.22 0.14 3.70; H18 0.15 1.69 1.65; Al(s) 2.31 0.15 -0.04; Al(s) -1.58 -0.68 0.14; Al(s) -0.06 1.80 -0.04; Al(s) 0.83 -2.25 -0.04; Al(s) 4.60 -1.52 0.02; Al(s) 3.19 -3.80 -0.03"}, "run_times": ["a search for a fragment's poses with the learned potential PET-MAD (102 atoms): 825 s on 16 vCPUs (Intel Xeon).", "relaxations with a learned potential, and not DFT (102 atoms): 16 s on one shared H100.", "rev-vdW-DF2 relaxation of a slab, 7 runs (84 to 102 atoms): 53 to 191 s each on 16 vCPUs (AMD EPYC, Intel Xeon).", "rev-vdW-DF2 single point on a slab, with a search for lower electronic states, 3 runs (84 to 102 atoms): 37 to 327 s each on 16 vCPUs (AMD EPYC, Intel Xeon).", "r²SCAN+rVV10 single point on a slab, with a search for lower electronic states, 2 runs (84 to 102 atoms): 130 to 166 s each on 16 vCPUs (AMD EPYC, Intel Xeon).", "optB88-vdW single point on a slab, with a search for lower electronic states, 2 runs (84 to 102 atoms): 49 to 73 s each on 16 vCPUs (AMD EPYC, Intel Xeon).", "RPBE single point on a slab, with a search for lower electronic states, 2 runs (84 to 102 atoms): 39 to 44 s each on 16 vCPUs (AMD EPYC, Intel Xeon).", "rev-vdW-DF2 force constants of an adsorbate by finite differences in the DFT code, 3 runs (102 atoms): 602 to 903 s each on 16 vCPUs (Intel Xeon)."]}